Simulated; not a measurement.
{"formula": "La3Pd4Ge4", "space_group": "Immm", "property": "Raman spectrum", "method": {"name": "harmonic modes at Γ, from force constants by perturbation theory in r²SCAN", "program": "The DFT code, with our own scripts for the modes and their symmetries", "known_error": "In our tests on 8 metals, half of 23 measured Raman lines were met within 2.1%, but three were 13 to 15% off."}, "notes": ["Only a few kinds of bond are examined in naming a mode's motion, so it may also stretch others.", "The lines' areas aren't calculated.", "The k-points can move a metal's low modes far: in our tests a denser mesh raised one by half in one metal, and made a large imaginary one real in another."], "caution": "Some of these results are doubtful; see the notes after them.", "structure": {"cell": {"a": 4.252, "b": 4.399, "c": 25.158}, "sites": [["La", "2a", 0, 0, 0], ["La", "4j", 0.5, 0, 0.3518], ["Pd", "4i", 0, 0, 0.2495], ["Pd", "4j", 0.5, 0, 0.0975], ["Ge", "4i", 0, 0, 0.45], ["Ge", "4j", 0.5, 0, 0.1971]], "relaxed_in": "r²SCAN", "starting_structure": "a calculated one from the Materials Project"}, "values": {"lines_allowed_by_symmetry": 15, "strongest_line_cm-1": null, "strongest_line_percent_of_area": null, "strongest_line_efficiency_1e-9_per_cm_per_sr": null, "total_efficiency_1e-9_per_cm_per_sr": null, "lines": [{"frequency_cm-1": 58, "symmetry": "B3g", "kinetic_energy_and_motion": "Pd 42%, La 34%, Ge 24%"}, {"frequency_cm-1": 61, "symmetry": "B2g", "kinetic_energy_and_motion": "Pd 54%, La 34%"}, {"frequency_cm-1": 69, "symmetry": "B2g", "kinetic_energy_and_motion": "Ge 60%, Pd 25%, La 15%"}, {"frequency_cm-1": 78, "symmetry": "B3g", "kinetic_energy_and_motion": "Pd 69%, Ge 22%"}, {"frequency_cm-1": 84, "symmetry": "B3g", "kinetic_energy_and_motion": "La 54%, Pd 35%"}, {"frequency_cm-1": 88, "symmetry": "B2g", "kinetic_energy_and_motion": "Pd 62%, Ge 34%"}, {"frequency_cm-1": 92, "symmetry": "Ag", "kinetic_energy_and_motion": "La 96%"}, {"frequency_cm-1": 103, "symmetry": "B2g", "kinetic_energy_and_motion": "La 45%, Pd 28%, Ge 26%"}, {"frequency_cm-1": 105, "symmetry": "Ag", "kinetic_energy_and_motion": "Pd 91%"}, {"frequency_cm-1": 114, "symmetry": "Ag", "kinetic_energy_and_motion": "Pd 87%"}, {"frequency_cm-1": 178, "symmetry": "B3g", "kinetic_energy_and_motion": "Ge 73%, Pd 24%; stretches Pd–Ge"}, {"frequency_cm-1": 200, "symmetry": "B2g", "kinetic_energy_and_motion": "Ge 68%, Pd 31%; stretches Pd–Ge"}, {"frequency_cm-1": 209, "symmetry": "Ag", "kinetic_energy_and_motion": "Ge 96%; stretches Pd–Ge and Ge–Ge"}, {"frequency_cm-1": 215, "symmetry": "Ag", "kinetic_energy_and_motion": "Ge 84%, Pd 16%; stretches Pd–Ge"}, {"frequency_cm-1": 226, "symmetry": "B3g", "kinetic_energy_and_motion": "Ge 70%, Pd 30%; stretches Pd–Ge"}], "optical_modes_by_where_symmetry_allows_them": {"Raman": "5Ag + 5B2g + 5B3g", "infrared": "5B1u + 5B2u + 5B3u"}}, "ground_state": {"method": "r²SCAN", "program": "dft", "energy_above_hull_meV_per_atom": 0, "magnetic_order": "none"}, "notes_on_the_results": {"notes": ["In r²SCAN the crystal has no gap, so any laser would be in resonance.", "A separate calculation of its harmonic spectrum, by frozen waves, found no imaginary mode at its own wavevectors."]}, "run_times": {"this_property": ["r²SCAN DFPT Γ-point phonons with their ground state (11 atoms, 400 k-points): 48 min on 16 vCPUs (AMD EPYC)."]}}